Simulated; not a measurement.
{"formula": "BaCaMgCl6", "space_group": "P-31c", "property": "spin–orbit splittings at the band edges", "method": {"name": "r²SCAN with spin–orbit coupling", "program": "dft", "known_error": "In our tests on 11 semiconductors with no atom heavier than tellurium, r²SCAN's split-off energies were typically 5% under the measured ones (in Carrier and Wei, arXiv:cond-mat/0403409), while its gaps are usually too narrow, and its spin splittings have had only one test against measurement (Sakano et al., arXiv:1205.3005)."}, "notes": ["The bands, and so the gap, were made self-consistent with spin–orbit coupling, with no atom moved.", "The crystal has an inversion, which with time reversal keeps every level twofold, so no band's spins are split.", "Coordinates of k are in the reciprocal axes of the conventional cell.", "The remaining notes are on the crystal's structure and ground state.", "The gap of a halide in r²SCAN+rVV10 is typically 25 to 35% too narrow, by our tests."], "structure": {"cell": {"a": 6.804, "c": 12.964}, "sites": [["Ba", "2b", 0, 0, 0], ["Ca", "2c", "1/3", "2/3", 0.25], ["Mg", "2d", "2/3", "1/3", 0.25], ["Cl", "12i", 0.0229, 0.3783, 0.6372]], "relaxed_in": "r²SCAN+rVV10", "starting_structure": "a calculated one from the Alexandria database"}, "values": {"r²SCAN_gap_without_the_coupling_eV": 6.3, "r²SCAN_gap_with_the_coupling_eV": 6.3, "valence_top_at": "near k = (0.33, 0, 0)", "conduction_bottom_at": "M", "valence_spin_splitting_meV": 0, "valence_spin_splitting_coefficient_α_eV_Å": 0, "conduction_spin_splitting_meV": 0, "conduction_spin_splitting_coefficient_α_eV_Å": 0}, "ground_state": {"method": "r²SCAN+rVV10", "program": "dft", "energy_above_hull_meV_per_atom": 46, "magnetic_order": "none"}, "notes_on_the_results": {"notes": ["Without the coupling, neither edge is a threefold level that lies clear of the other bands, so no split-off energy is given."]}, "run_times": {"this_property": ["r²SCAN single point, 2 runs (18 atoms): 14 s (32 k-points) and 22 s (75 k-points) on 4 vCPUs (Intel Xeon).", "r²SCAN single point with band energies, 2 runs (18 atoms, 32 k-points): 11 s (bands at 21 k-points) and 13 s (bands at 25 k-points) on 16 vCPUs (Intel Xeon).", "r²SCAN+SOC single point with band energies (18 atoms, 32 k-points, with a search for the band edges over many further k-points): 29 s on 16 vCPUs (Intel Xeon).", "Together these used 17 vCPU-minutes."]}}